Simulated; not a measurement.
{"step": "RuO4* → RuO3* + O*", "covered_by": "NH*, 12 in the cell, or 8.9 a nm²", "face": "Ru(10-15)", "about": "Part of a network of reactions for the thermal atomic layer deposition of Ru on itself. The slab was cut from the crystal at rev-vdW-DF2's lattice (a = 2.711, c = 4.276 Å), and is 7.2 Å thick, with its lowest 50% of atoms held. It has narrow (0001) terraces, between steps of both close-packed sorts. In rev-vdW-DF2's tests of this slab with Cl, CO and an adatom, a finer k-mesh than the energies' moved an energy of adsorption by up to 0.01 eV (0.6%), a wider cell (where the site was the same) by 0.01 eV (0.6%), and more held layers by 0.13 eV (7.0%), where the percentages are of those energies' mean size.", "method": "Plane-wave PAW DFT in our DFT code. rev-vdW-DF2 made the structures and vibrations, from starts that learned potentials proposed, and r²SCAN+rVV10, optB88-vdW and RPBE are single points on those structures. optB88-vdW is close kin to rev-vdW-DF2, so their agreement shows little. RPBE has no dispersion, so it binds large fragments too weakly, to the slab and to each other. A star marks what is adsorbed. Energies are electronic, with no zero-point energy unless they say so. PET-MAD ran with D3 dispersion. The slab is Ru80, with its lowest 40 atoms held, in a cell of 1.35 nm² by 22.5 Å, with a dipole correction. Its k-mesh is 2×2 shifted for structures and 3×3 for energies, which are extrapolated from a Gaussian smearing of 0.2 eV. Each energy had a search for lower electronic states. rev-vdW-DF2's also tested for a magnet, and the other methods have spin only where it found one. In a bond or a structure the slab's atoms are marked (s) and the layer's (l), and z is from the slab's highest atom under the layer alone. Atoms count as bonded within 1.22 times the sum of their covalent radii plus 0.1 Å, and hollows of different stacking aren't told apart. Wavenumbers are with the slab held still, so by the reduced mass the stretch of a bond to one of its atoms is too low, by up to about half where that atom is much the lighter. The layer is held still too, so the stretch of a heavy atom's bond to one of its light atoms can be several times too low. The layer's copies are spectators, and whatever the equation names is added to them. Every structure has that same count, which stay whole on the slab but are arranged anew, and its energy is taken against the layer alone, as its own search arranged it, which needn't be the lowest way. What is added can squeeze the spectators into the rest of a small cell, which can cost more than on a wide face at this coverage. Only a metal atom that is added, bare or in a complex, may bond to spectators, and not if one of its ligands is their like. Any other bond to one counts as another species, and so as another step. Whether such a layer would form, or last at a process's temperature, isn't tested here. Each reactant and product is at its lowest found, in a cell of its own with the whole layer. But RuO4* was sought by landing the free molecule, so a lower form may lie behind a barrier. A path may pass through such a form, and the values still count from the given one.", "the_layer_alone_in_rev-vdW-DF2": {"copies_by_their_bonds": {"N to 3 Ru": 8, "N to 4 Ru": 2, "N to 2 Ru": 2}}, "search": "The learned potential PET-MAD began 18 scans and 40 guesses with the bonds half made, tried tops in 64 further arrangements of the spectators, and refined the lowest. DFT tried 1 of its lowest paths, and a lower one may exist. Moves between sites, of the spectators too, are taken to be faster than the step.", "known_errors": ["Against 15 barriers of small molecules on Ru, Rh, Ir and NiAl, derived from measurements (three are those of functionals that match molecular beams, one of them RPBE), the mean absolute error was 0.41 eV (46% of the mean size) in rev-vdW-DF2, 0.50 (55%) in r²SCAN+rVV10, 0.35 (39%) in optB88-vdW and 0.16 (18%) in RPBE. On average rev-vdW-DF2 put the 7 from the gas 0.56 eV (77%) too low, the 5 splittings on the surface 0.29 eV (31%) too low and the 3 recombinations 0.28 eV (22%) too high. In rev-vdW-DF2, 29 differences between them of over 0.2 eV (0.87 on average) were 58% off, and 86% had the right sign. So rev-vdW-DF2 missed our pass mark (0.2 eV and 25%, with differences under 50% off and 85% right in sign). RPBE met it. Trends between faces are barely tested. No measured case had a halogen, a precursor or a large ligand, or was on Mo or a silicide.", "In all 26 whole reactions that were checked against tabulated enthalpies (of metal halides, carbonyls and RuO₄), all four methods put the way from the gaseous precursor to the film too far uphill, by a mean 1.6 to 1.9 eV a molecule (47% to 57% of the mean size). Their spread doesn't show this error, and how it's shared among the steps is unknown.", "That check is of clean faces. Among spectators only two values were checked, water's binding among O on Ru and CO's barrier to burning among O on Rh (with 0.44 of a layer, against the measured 0.5), and the mean absolute error was 0.18 eV (20% of the mean size) in rev-vdW-DF2, 0.33 (37%) in r²SCAN+rVV10, 0.18 (21%) in optB88-vdW and 0.27 (30%) in RPBE. These are too few for a pass.", "A lower arrangement may exist. A fragment that is no step's reactant has seldom had such a start.", "Of 161 random states and tops on covered faces, a search twice as long from another seed found one lower by over 0.1 eV for 29 (18%), by 1.12 eV at most, and only a higher one for 25. It found one for 1 of the 2 that had none.", "In 14 random cases with no spin in the narrower cells, VASP's r²SCAN+rVV10 gave the saddles' heights over their two ends within 0.008 eV of this program's on average (1.0% of their mean size), and 0.04 eV at worst."], "outcome": "On the lowest proposed path DFT found no saddle, and its start relaxed straight to the products. The top is no stationary point: DFT relaxed it with its reacting coordinates held where PET-MAD's path was highest, and with springs on any other bond within the adsorbate that was about to part.", "top_above_the_reactants_eV": {"covered": {"rev-vdW-DF2": 0.23, "r²SCAN+rVV10": 0.15, "optB88-vdW": 0.33, "RPBE": 0.51, "range": "0.36 eV, 118% of their mean size (0.18 eV without RPBE)"}, "clean": {"rev-vdW-DF2": 0.1, "r²SCAN+rVV10": 0.1, "optB88-vdW": 0.1, "RPBE": 0.09}}, "top_above_the_free_molecule_eV": {"covered": {"rev-vdW-DF2": -4.22, "r²SCAN+rVV10": -5.03, "optB88-vdW": -4.14, "RPBE": -1.68, "range": "3.35 eV, 89% of their mean size (0.89 eV without RPBE)", "signs": "agree"}, "clean": {"rev-vdW-DF2": -6.46, "r²SCAN+rVV10": -7.26, "optB88-vdW": -6.45, "RPBE": -4.57}}, "entrance": "PET-MAD pressed the molecule through the layer onto the slab and lifted it off in several ways, and DFT relaxed only the highest point of the lowest one or two, with the height of its centre held and springs that keep its bonds from stretching far, which can raise it. A point whose layer then moved by over 0.8 Å is passed over, so the easiest way in may be lower. It lay 2.0 Å from the slab, and at -0.49 eV against the free molecule in rev-vdW-DF2. So no clear barrier over the gas was seen, but the potential may hide one further in. In rev-vdW-DF2 it takes 1.7 eV/Å to hold it there, so it's on a steep slope, and the top lies elsewhere.", "rates": {"about": "By transition-state theory, at kT/h over the highest in free energy of the top and the two sides, with no tunnelling, diffusion or count of equivalent paths. Where two fragments meet, a constant is per site, and is to be multiplied by both coverages. The adsorbate's atoms vibrate harmonically on a rigid slab, with imaginary modes and those under 50 cm⁻¹ raised to that, which understates the entropy of what is loosely bound. They leave out the layer's own vibrations and the entropy of its arrangements. The products apart have no energy here, so no rise to them is counted.", "°C": [200, 300, 400], "forward": {"rev-vdW-DF2_zero_point_change_to_the_top_eV": 0.01, "rev-vdW-DF2_prefactor_over_the_top_at_300_°C_per_s": "2.6e+12", "log10_rate_constant_per_s": {"rev-vdW-DF2": [9.9, 10.3, 10.6], "r²SCAN+rVV10": [10.7, 11.0, 11.2], "optB88-vdW": [8.8, 9.4, 9.9], "RPBE": [6.9, 7.8, 8.5], "range": [3.8, 3.2, 2.7], "range_without_RPBE": [1.9, 1.6, 1.3]}}, "from_the_gas": {"about": "Of an ideal gas that is trapped at every collision, and then either leaves or takes this step, on 15 sites a nm². It assumes a free way to where the path begins, which may be a ready hole in the layer, so the real chance may be orders of magnitude lower.", "collisions_per_site_and_s_at_10_Pa": [6300.0, 5700.0, 5300.0], "log10_chance_per_collision_if_the_way_in_is_free": {"rev-vdW-DF2": [0.0, 0.0, 0.0], "r²SCAN+rVV10": [0.0, 0.0, 0.0], "optB88-vdW": [0.0, 0.0, 0.0], "RPBE": [0.0, 0.0, 0.0], "range": [0.0, 0.0, 0.0], "range_without_RPBE": [0.0, 0.0, 0.0]}}}, "in_rev-vdW-DF2": {"apart": {"RuO4*": "Ru to 4 Ru; O to 2 Ru (×2); O to 1 Ru (×2)"}, "along_the_path": {"top": {"eV_against_the_top_on_the_structures_mesh": 0.0, "parting_Ru1–O4_Å": 2.63, "bonded": "Ru to 5 Ru; O to 1 Ru (×2); O to 2 Ru; O to 3 Ru"}, "after": {"eV_against_the_top_on_the_structures_mesh": -0.09, "parting_Ru1–O4_Å": 2.76, "bonded": "Ru to 5 Ru; O to 1 Ru (×2); O to 3 Ru (×2)"}}, "at_the_top": {"bonds_to_the_slab_Å": {"Ru1–Ru(s)": [2.57, 2.68, 2.75, 2.8, 2.87], "O2–Ru(s)": [2.01], "O3–Ru(s)": [2.01, 2.05], "O4–Ru(s)": [2.02, 2.02, 2.06], "O5–Ru(s)": [1.99]}, "own_bonds_Å": {"Ru1–O2": 1.82, "Ru1–O3": 2.16, "Ru1–O5": 1.84}, "bader_charge_e": -2.23, "bader_charges_e": {"Ru1": 1.06, "O2": -0.79, "O3": -0.87, "O4": -0.85, "O5": -0.77}, "work_function_eV": {"the_layer_alone": 3.42, "with_it": 3.9}, "wavenumbers_cm-1": "86 106 143 176 184 259 301 388 408 435 459 488 508 648 669", "to_the_nearest_spectators_Å": ["O4–N(l) 2.72", "O3–N(l) 2.80", "O5–N(l) 2.89"], "structure_Å": "Ru1 0.00 0.00 0.77; O2 0.66 1.56 1.43; O3 -1.69 -1.34 0.72; O4 -2.34 1.20 0.69; O5 1.00 -1.39 1.44; Ru(s) -0.06 1.50 -1.67; Ru(s) 0.23 -1.24 -1.66; Ru(s) -2.01 -0.09 -0.82; Ru(s) 2.03 1.76 -0.03; Ru(s) 2.32 -1.07 -0.01; Ru(s) -1.74 -2.73 -0.78; Ru(s) -2.32 2.57 -0.79; Ru(s) -4.30 1.04 0.06; N(l) -2.80 3.88 0.62; N(l) -1.93 -4.12 0.62; N(l) 3.67 -2.28 0.79"}}, "notes": ["Past the top further bonds part, to give RuO2* + 2 O*, so the path doesn't end at the equation's products."], "doubts": ["Some of these results are doubtful; see the notes after them."], "notes_on_the_results": {"doubts": ["On PET-MAD 26 of 112 starts of RuO4* on the clean face broke up, so it may split as it lands. Its state is only the lowest that stayed whole."]}, "run_times": ["a search for a fragment's layers with the learned potential PET-MAD (128 atoms): 2,091 s on 16 vCPUs (AMD EPYC).", "anneals by molecular dynamics, and relaxations with a learned potential, and not DFT (104 atoms): 143 s on one shared H100.", "relaxations with a learned potential, and not DFT (104 atoms): 1 s on one shared H100.", "rev-vdW-DF2 relaxation of a slab in our DFT code, 5 runs (104 atoms): 121 to 334 s each on 16 vCPUs (AMD EPYC, Intel Xeon).", "rev-vdW-DF2 single point on a slab in our DFT code, with a search for lower electronic states, 3 runs (104 to 109 atoms): 117 to 1,134 s each on 16 vCPUs (AMD EPYC, Intel Xeon).", "a search for a fragment's poses with the learned potential PET-MAD (85 atoms): 963 s on 16 vCPUs (AMD EPYC).", "a search for a step's saddles with the learned potential PET-MAD, 2 runs (85 to 109 atoms): 1,064 to 1,207 s each on 16 vCPUs (AMD EPYC).", "a search for a fragment's poses among spectators with the learned potential PET-MAD (109 atoms): 925 s on 16 vCPUs (Intel Xeon).", "rev-vdW-DF2 search for a saddle and its ends in our DFT code, with the learned potential PET-MAD choosing the steps (109 atoms): 1,340 s on 16 vCPUs (Intel Xeon).", "r²SCAN+rVV10 single point on a slab in our DFT code, with a search for lower electronic states, 2 runs (104 to 109 atoms): 248 to 251 s each on 16 vCPUs (AMD EPYC).", "optB88-vdW single point on a slab in our DFT code, with a search for lower electronic states, 2 runs (104 to 109 atoms): 75 to 144 s each on 16 vCPUs (AMD EPYC, Intel Xeon).", "RPBE single point on a slab in our DFT code, with a search for lower electronic states, 2 runs (104 to 109 atoms): 80 to 147 s each on 16 vCPUs (Intel Xeon).", "rev-vdW-DF2 force constants of an adsorbate by finite differences in our DFT code (109 atoms): 806 s on 16 vCPUs (Intel Xeon)."]}